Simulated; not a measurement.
{"material": "Mo₀.₅W₀.₅Se₂ on MoSSe", "family": "stacked monolayers of transition-metal dichalcogenides", "design": {"first": "MoSSe", "second": "Mo0.5W0.5Se2"}, "what": "The band offsets of one monolayer on another. The barrier for an electron is the second sheet's conduction edge less the first's, and for a hole the first's valence edge less the second's. Where a sheet's two faces are of different elements, the one named last faces the other sheet. A polar sheet's free structure may be given either way up. No sheet's stability was tested. Structures are Cartesian, in Å.", "method": "Each free sheet is relaxed in r²SCAN+rVV10 within its structure type, after a rough relaxation in PBEsol. Its band edges against the vacuum are HSE06's, with r²SCAN's shift by spin–orbit coupling. A slightly strained common cell, relaxed in r²SCAN+rVV10, adds the dipole that joining makes. It stands for a twisted or incommensurate stack, on which the spacing and binding depend. The sheets' mixing of states and screening of each other are left out, as are excitons, and an alloy is one ordered cell. All is in VASP, without spin polarisation.", "check_against_measurements": {"summary": "Five measured barriers for electrons, all between dichalcogenides of Mo, W or Pt, were missed by 0.07 eV on average, and the difference between two that share a sheet by 0.13 eV, against 0.29 for predicting no change. Three are differences of excitons' energies that neglect their binding, so are probably too small (Baranowski 2017, Catanzaro 2023, Zhao 2024), one is converted from a valence offset (Li 2021, with Goryca 2019's gaps), and the only one from tunnelling spectra was missed by 0.26 eV (Zhang 2025). No polar sheet, no sheet of Zr, Hf or Pd, and no gap or binding energy was checked.", "properties": {"barrier for electrons": {"bar": "missed, with only five measured junctions and four independent changes, where it asks for six of each (their error in a change was 0.13 eV, against 0.29 for predicting none)", "least_change_taken_as_resolved": "0.3 eV"}}, "failed": {"barrier for holes": "an error in a change of 1.12 eV, against a bar of 0.35 and 1.07 for predicting no change, mostly through three doubtful measurements among nine"}}, "caution": "Some of these results are doubtful; see the notes after them.", "first": {"name": "MoSSe", "formula": "MoSeS", "structure_type": "trigonal prisms, like MoS₂", "edges_against_the_facing_vacuum_eV": {"r2SCAN": {"valence": -5.475, "conduction": -3.816}, "HSE06": {"valence": -5.696, "conduction": -3.662}, "HSE06_with_spin_orbit_shift": {"valence": -5.606, "conduction": -3.668}}, "edges_in_this_cell's_zone": ["K", "K"], "gap_eV": 1.938, "least_direct_gap_eV": 1.938, "vacuum_rise_from_far_to_facing_side_eV": -0.748, "before_relaxing": {"symbols": ["S", "Mo", "Se"], "cell": [[3.1571, 0.0, 0.0], [-1.57855, 2.734129, 0.0], [0.0, 0.0, 17.374148]], "positions": [[-0.0, 1.822753, 7.0], [0.0, 0.0, 8.576602], [-0.0, 1.822753, 10.374148]]}, "relaxed": {"symbols": ["S", "Mo", "Se"], "cell": [[3.239897, 0.0, 0.0], [-1.619949, 2.805833, 0.0], [0.0, 0.0, 17.215508]], "positions": [[-0.0, 1.870555, 7.0], [-0.0, 0.0, 8.522285], [-0.0, 1.870555, 10.215508]]}}, "second": {"name": "Mo0.5W0.5Se2", "formula": "MoWSe4", "structure_type": "trigonal prisms, with the metals ordered in a 2×2 cell", "edges_against_the_facing_vacuum_eV": {"r2SCAN": {"valence": -5.431, "conduction": -3.841}, "HSE06": {"valence": -5.625, "conduction": -3.689}, "HSE06_with_spin_orbit_shift": {"valence": -5.459, "conduction": -3.7}}, "edges_in_this_cell's_zone": ["K", "K"], "gap_eV": 1.759, "least_direct_gap_eV": 1.759, "vacuum_rise_from_far_to_facing_side_eV": -0.0, "before_relaxing": {"symbols": ["Se", "Mo", "Se", "Se", "Mo", "Se", "Se", "W", "Se", "Se", "W", "Se"], "cell": [[6.7072, 0.0, 0.0], [-3.3536, 5.808606, 0.0], [0.0, 0.0, 17.349461]], "positions": [[-0.0, 1.936202, 7.0], [0.0, 0.0, 8.674731], [-0.0, 1.936202, 10.349461], [-1.6768, 4.840505, 7.0], [-1.6768, 2.904303, 8.674731], [-1.6768, 4.840505, 10.349461], [3.3536, 1.936202, 7.0], [3.3536, 0.0, 8.674731], [3.3536, 1.936202, 10.349461], [1.6768, 4.840505, 7.0], [1.6768, 2.904303, 8.674731], [1.6768, 4.840505, 10.349461]]}, "relaxed": {"symbols": ["Se", "Mo", "Se", "Se", "Mo", "Se", "Se", "W", "Se", "Se", "W", "Se"], "cell": [[6.614551, 0.000337, 0.0], [-3.306984, 5.727864, 0.0], [0.0, 0.0, 17.327171]], "positions": [[0.001063, 1.909902, 7.0], [0.004813, 0.002779, 8.663585], [0.001063, 1.909902, 10.327171], [-1.652429, 4.773834, 7.0], [-1.648679, 2.866711, 8.663585], [-1.652429, 4.773834, 10.327171], [3.306635, 1.909087, 7.002465], [-0.004978, 5.72499, 8.663585], [3.306635, 1.909087, 10.324706], [1.653143, 4.773019, 7.002465], [1.648514, 2.861058, 8.663585], [1.653143, 4.773019, 10.324706]]}}, "alignment": "type I, with both carriers lowest in Mo₀.₅W₀.₅Se₂", "barriers_from_first_into_second_eV": {"electron": -0.019, "hole": -0.16}, "stack": {"principal_strains": [[-0.0096, -0.0096], [0.0099, 0.0098]], "spacing_A": 3.541, "rigid_binding_meV_per_A2": 17.51, "rise_of_second_sheet_by_the_dipole_eV": 0.013, "before_relaxing": {"symbols": ["S", "Mo", "Se", "S", "Mo", "Se", "S", "Mo", "Se", "S", "Mo", "Se", "S", "Mo", "Se", "S", "Mo", "Se", "S", "Mo", "Se", "S", "Mo", "Se", "S", "Mo", "Se", "S", "Mo", "Se", "S", "Mo", "Se", "S", "Mo", "Se", "S", "Mo", "Se", "Se", "Mo", "Se", "Se", "Mo", "Se", "Se", "W", "Se", "Se", "W", "Se", "Se", "Mo", "Se", "Se", "Mo", "Se", "Se", "W", "Se", "Se", "W", "Se", "Se", "Mo", "Se", "Se", "Mo", "Se", "Se", "W", "Se", "Se", "W", "Se"], "cell": [[11.56939, 0.0, 0.0], [-5.784195, 10.019673, 0.0], [0.0, 0.0, 23.818679]], "positions": [[-1.334532, 7.964356, 7.0], [-2.669397, 9.248929, 8.522285], [-1.334532, 7.964356, 10.215508], [1.780265, 7.193612, 7.0], [0.4454, 8.478185, 8.522285], [1.780265, 7.193612, 10.215508], [4.895062, 6.422868, 7.0], [3.560197, 7.707441, 8.522285], [4.895062, 6.422868, 10.215508], [8.009859, 5.652124, 7.0], [6.674994, 6.936697, 8.522285], [8.009859, 5.652124, 10.215508], [-0.444733, 4.881379, 7.0], [-1.779598, 6.165953, 8.522285], [-0.444733, 4.881379, 10.215508], [2.670064, 4.110635, 7.0], [1.335199, 5.395209, 8.522285], [2.670064, 4.110635, 10.215508], [5.784861, 3.339891, 7.0], [4.449996, 4.624465, 8.522285], [5.784861, 3.339891, 10.215508], [8.899659, 2.569147, 7.0], [7.564794, 3.853721, 8.522285], [8.899659, 2.569147, 10.215508], [0.445066, 1.798403, 7.0], [-0.889799, 3.082976, 8.522285], [0.445066, 1.798403, 10.215508], [3.559863, 1.027659, 7.0], [2.224998, 2.312232, 8.522285], [3.559863, 1.027659, 10.215508], [6.67466, 0.256915, 7.0], [5.339795, 1.541488, 8.522285], [6.67466, 0.256915, 10.215508], [4.005263, 9.505844, 7.0], [8.454593, 0.770744, 8.522285], [4.005263, 9.505844, 10.215508], [-4.44933, 8.7351, 7.0], [0.0, 0.0, 8.522285], [-4.44933, 8.7351, 10.215508], [1.273803, 5.178861, 16.818679], [0.307527, 6.844922, 15.155094], [1.273803, 5.178861, 13.491508], [4.166067, 3.508916, 16.818679], [3.199792, 5.174976, 15.155094], [4.166067, 3.508916, 13.491508], [-1.617635, 3.510636, 16.816214], [3.205503, 1.845267, 15.155094], [-1.617635, 3.510636, 13.493973], [1.274629, 1.84069, 16.816214], [0.313239, 3.515213, 15.155094], [1.274629, 1.84069, 13.493973], [7.058331, 1.83897, 16.818679], [6.092056, 3.505031, 15.155094], [7.058331, 1.83897, 13.491508], [4.166401, 10.188698, 16.818679], [8.98432, 1.835085, 15.155094], [4.166401, 10.188698, 13.491508], [4.166894, 0.170745, 16.816214], [3.205837, 8.525049, 15.155094], [4.166894, 0.170745, 13.493973], [1.274963, 8.520473, 16.816214], [6.097767, 0.175321, 15.155094], [1.274963, 8.520473, 13.493973], [7.058665, 8.518752, 16.818679], [6.092389, 10.184813, 15.155094], [7.058665, 8.518752, 13.491508], [-1.618461, 6.848807, 16.818679], [-2.584737, 8.514867, 15.155094], [-1.618461, 6.848807, 13.491508], [4.167227, 6.850527, 16.816214], [-2.579025, 5.185158, 15.155094], [4.167227, 6.850527, 13.493973], [7.059491, 5.180581, 16.816214], [6.098101, 6.855104, 15.155094], [7.059491, 5.180581, 13.493973]]}, "relaxed": {"symbols": ["S", "Mo", "Se", "S", "Mo", "Se", "S", "Mo", "Se", "S", "Mo", "Se", "S", "Mo", "Se", "S", "Mo", "Se", "S", "Mo", "Se", "S", "Mo", "Se", "S", "Mo", "Se", "S", "Mo", "Se", "S", "Mo", "Se", "S", "Mo", "Se", "S", "Mo", "Se", "Se", "Mo", "Se", "Se", "Mo", "Se", "Se", "W", "Se", "Se", "W", "Se", "Se", "Mo", "Se", "Se", "Mo", "Se", "Se", "W", "Se", "Se", "W", "Se", "Se", "Mo", "Se", "Se", "Mo", "Se", "Se", "W", "Se", "Se", "W", "Se"], "cell": [[11.56939, 0.0, 0.0], [-5.784195, 10.019673, 0.0], [0.0, 0.0, 24.084198]], "positions": [[-1.334598, 7.965021, 7.000859], [-2.668791, 9.250172, 8.531566], [-1.333489, 7.968008, 10.238292], [1.780871, 7.193474, 7.001073], [0.44611, 8.47819, 8.53352], [1.781915, 7.190835, 10.240089], [4.894477, 6.422767, 7.000176], [3.560365, 7.70594, 8.531963], [4.898738, 6.420976, 10.235684], [8.009771, 5.652839, 7.000436], [6.675998, 6.936213, 8.531088], [8.014138, 5.653854, 10.237895], [-0.445087, 4.880927, 7.001215], [-1.778621, 6.16681, 8.533014], [-0.44539, 4.881576, 10.241556], [2.669595, 4.109917, 7.000762], [1.334979, 5.394768, 8.533589], [2.66887, 4.11116, 10.241004], [5.785023, 3.339767, 7.001127], [4.450299, 4.623562, 8.533579], [5.786076, 3.340236, 10.241392], [8.900019, 2.569649, 7.000634], [7.565193, 3.853713, 8.534089], [8.898804, 2.56728, 10.240243], [0.445381, 1.798593, 7.000512], [-0.890888, 3.083282, 8.533017], [0.44144, 1.799108, 10.235349], [3.560277, 1.027043, 7.000383], [2.224211, 2.312858, 8.532607], [3.557144, 1.031147, 10.237774], [6.675491, 0.25678, 7.000757], [5.339948, 1.54183, 8.534331], [6.67361, 0.255695, 10.241247], [4.004633, 9.505879, 7.000393], [8.45385, 0.770355, 8.533246], [4.003514, 9.501613, 10.234251], [-4.44926, 8.734633, 7.0], [-0.000877, 2.6e-05, 8.530518], [-4.448817, 8.736019, 10.230309], [1.273419, 5.178142, 17.083276], [0.307317, 6.843951, 15.429142], [1.273439, 5.178776, 13.773289], [4.165581, 3.508211, 17.083427], [3.198885, 5.174066, 15.429694], [4.166017, 3.50766, 13.774355], [-1.617027, 3.511419, 17.080354], [3.207009, 1.845887, 15.430237], [-1.616473, 3.511915, 13.777994], [1.275091, 1.841296, 17.080678], [0.314112, 3.516656, 15.429116], [1.279576, 1.841995, 13.782246], [7.05807, 1.838258, 17.083415], [6.091294, 3.503883, 15.430517], [7.057525, 1.839319, 13.773808], [9.95042, 0.168332, 17.083861], [8.98392, 1.835528, 15.430601], [9.950394, 0.172873, 13.780419], [4.167336, 0.171206, 17.080563], [3.205439, 8.526789, 15.430233], [4.169693, 0.169153, 13.780362], [1.275539, 8.521014, 17.080338], [6.098632, 0.176325, 15.429937], [1.274028, 8.523231, 13.778041], [-4.511093, 8.517989, 17.084198], [0.307314, 0.165034, 15.43158], [-4.511799, 8.516271, 13.784023], [-1.618777, 6.848043, 17.0835], [-2.584245, 8.513124, 15.430992], [-1.620208, 6.844553, 13.775867], [4.167638, 6.851249, 17.080692], [-2.57908, 5.185411, 15.429634], [4.163735, 6.853401, 13.782265], [7.059906, 5.181385, 17.08058], [6.097446, 6.855179, 15.430957], [7.056162, 5.178967, 13.780483]]}}, "notes_on_the_results": {"warnings": ["One barrier is too near zero for this method to settle the type of alignment."]}, "run_times": ["r²SCAN+rVV10 relaxation of a free sheet in VASP, on 10×10 k-points (3 atoms): 259 s on 16 vCPUs (AMD EPYC).", "r²SCAN and HSE06 bands of a free sheet in VASP, on 18×18 k-points (3 atoms): 279 s on 16 vCPUs (Intel Xeon).", "r²SCAN bands of a free sheet with spin–orbit coupling in VASP, on 36×36 k-points (3 atoms): 435 s on 16 vCPUs (Intel Xeon).", "r²SCAN+rVV10 relaxation of a free sheet in VASP, on 5×5 k-points (12 atoms): 2,702 s on 16 vCPUs (Intel Xeon).", "r²SCAN and HSE06 bands of a free sheet in VASP, on 6×6 k-points (12 atoms): 463 s on 60 vCPUs (Intel Xeon).", "r²SCAN bands of a free sheet with spin–orbit coupling in VASP, on 6×6 k-points (12 atoms): 241 s on 60 vCPUs (Intel Xeon).", "r²SCAN+rVV10 search for the stack's spacing in VASP, on 2×2 k-points (75 atoms): 1,250 s on 60 vCPUs (Intel Xeon).", "r²SCAN+rVV10 relaxation of the stack in VASP, on 2×2 k-points (75 atoms): 1,151 s on 60 vCPUs (AMD EPYC).", "r²SCAN+rVV10 energy and dipole of the stack in VASP, on 2×2 k-points (75 atoms): 1,806 s on 60 vCPUs (AMD EPYC).", "r²SCAN+rVV10 energy and dipole of the stack's lower sheet in VASP, on 2×2 k-points (39 atoms): 306 s on 60 vCPUs (AMD EPYC).", "r²SCAN+rVV10 energy and dipole of the stack's upper sheet in VASP, on 2×2 k-points (36 atoms): 461 s on 60 vCPUs (AMD EPYC)."]}